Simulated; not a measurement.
{"series": "Crystals of M(C7H14NO)4 (C7H14NO is CC(C)N=C([O-])C(C)C)", "what_changes": "the metal M, or the crystal's form", "about": "These values are gathered from the members' own records, and the series may have further members that aren't given here. A pair of members is compared in the methods that have both. The methods disagree on it if two put it in opposite orders, each by more than any stated margin, and it's otherwise too close to tell if one is within that margin. Signs are counted likewise. A percentage is null where the mean size is within the margin. Agreement between methods doesn't show that they're right.", "quantities": [{"quantity": "the static energy of sublimation, in kJ/mol", "methods_and_checks": ["Plane-wave PAW DFT in VASP 6.6.1, at 520 eV, without spin–orbit coupling. rev-vdW-DF2 relaxed the crystal, with its cell and in its starting symmetry unless a mode at Γ proved clearly unstable, and the free molecule. r²SCAN-D4, r²SCAN+rVV10 and, in all but the dearest crystals, PBE0-D4 are single points on those structures. The compound is taken to stay this crystal and to evaporate whole: melting, other crystal forms, the loss of a ligand and decomposition weren't calculated, so a value doesn't show that it can be sublimed. In a check against measurements, rev-vdW-DF2 met our marks for enthalpies and temperatures, but missed our mark for changes between like compounds. They're mostly halides, carbonyls, cyclopentadienyls and β-diketonates, with no amide or alkoxide. Some vibrations, single points and gases' shapes were redone after its first scores. On 69 measured crystals the enthalpy's mean error was 13% in rev-vdW-DF2, 13% in r²SCAN-D4, 19% in r²SCAN+rVV10 and 11% in PBE0-D4, with biases of +8%, +3%, +17% and +3%. Part of that is the measurements', as two of one compound differ by 13% on average, in the 39 that have several. In rev-vdW-DF2 the change between 92 like pairs was off by 14 kJ/mol (81% of its mean size), with the right sign in 40 of the 53 changes of 10 kJ/mol or more. On 29, the kelvins at which a measured pressure is reached were off by 8%, 12%, 8% and 12%, in that order of methods, and the pressures by a mean 1.0, 1.6, 1.0 and 1.7 powers of ten. For the 16 metal-organics, hypothetical packings included, log10 of the calculated pressure over the measured one averaged +1.2, +1.9, +0.1 and +2.4, and 9 M(acac)3's entropies of sublimation were 12 to 20% too high, which r²SCAN+rVV10's high enthalpies offset. Hypothetical packings were off by 24% in 25 enthalpies and 15% in 6 temperatures, in rev-vdW-DF2. The worst temperature, ZrBr4's, was off by -44%."], "members": [{"member": "Zr(C7H14NO)4 in P-1, COD 7235122", "rev-vdW-DF2": 158.7, "r²SCAN-D4": 134.0, "r²SCAN+rVV10": 162.8, "PBE0-D4": 125.5}, {"member": "Hf(C7H14NO)4 in P-1, hypothetical, packed as its analogue in COD 7235122", "rev-vdW-DF2": 156.6, "r²SCAN-D4": 131.9, "r²SCAN+rVV10": 160.2, "PBE0-D4": 124.3}], "agreement": {"margin": 2.0, "all methods": {"on_each_member's_sign": {"agree": 2, "disagree": 0}, "on_each_pair's_order": {"agree": 0, "disagree": 0, "too_close_to_tell": 1}}, "r²SCAN-D4 against rev-vdW-DF2": {"on_each_member's_sign": {"agree": 2, "disagree": 0}, "on_each_pair's_order": {"agree": 1, "disagree": 0}, "mean_difference": -24.7, "mean_absolute_difference_as_percent_of_the_mean_size": 15.7, "mean_absolute_difference_in_changes_between_members_as_percent_of_their_mean_size": 0.0}, "r²SCAN+rVV10 against rev-vdW-DF2": {"on_each_member's_sign": {"agree": 2, "disagree": 0}, "on_each_pair's_order": {"agree": 1, "disagree": 0}, "mean_difference": 3.85, "mean_absolute_difference_as_percent_of_the_mean_size": 2.4, "mean_absolute_difference_in_changes_between_members_as_percent_of_their_mean_size": 23.8}, "PBE0-D4 against rev-vdW-DF2": {"on_each_member's_sign": {"agree": 2, "disagree": 0}, "on_each_pair's_order": {"agree": 0, "disagree": 0, "too_close_to_tell": 1}, "mean_difference": -32.7, "mean_absolute_difference_as_percent_of_the_mean_size": 20.8, "mean_absolute_difference_in_changes_between_members_as_percent_of_their_mean_size": 42.9}}}]}